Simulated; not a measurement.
{"formula": "SnGe2O6", "space_group": "C2/c", "property": "infrared spectrum", "method": {"name": "r²SCAN, from the harmonic vibrations at Γ and the Born charges", "program": "dft", "known_error": "In our tests of r²SCAN on 200 measured infrared and Raman lines of 41 crystals, half of the frequencies were within 1.6% and nine in ten within 7%, soft ones worst, but no intensity was compared with a measurement."}, "notes": ["By symmetry, the optical modes are 13Ag + 14Bg, seen in Raman spectra alone; and 12Au + 12Bu, seen in infrared spectra alone.", "Only a few kinds of bond are examined in naming a mode's motion, so it may also stretch others.", "The lines are at their harmonic, transverse frequencies. Stability away from Γ wasn't calculated. Intensities are areas, averaged over directions and for a mole of the formula as it's written. A relative one has the largest as 100, and is null where symmetry forbids the line. Brackets give the direction of the field that is absorbed. Only the main shares of the kinetic energy are given.", "The values leave out spin–orbit coupling.", "The remaining notes are on the crystal's structure and ground state.", "The gap in r²SCAN is typically 20 to 30% too narrow, by our tests."], "caution": "Some of these results are doubtful; see the notes after them.", "values": {"infrared_active_lines": 24, "strongest_line_cm-1": 666, "its_intensity_km_per_mol": 1071, "total_intensity_km_per_mol": 5998, "highest_polar_longitudinal_frequency_cm-1": 1005, "lines": [{"frequency_cm-1": 73, "symmetry": "Ag", "relative_intensity": null, "raman_active": true, "kinetic_energy": "O 96%"}, {"frequency_cm-1": 88, "symmetry": "Bu (⊥ b)", "relative_intensity": 0, "raman_active": false, "kinetic_energy": "O 70%, Sn 17%"}, {"frequency_cm-1": 99, "symmetry": "Bg", "relative_intensity": null, "raman_active": true, "kinetic_energy": "Ge 59%, O 29%"}, {"frequency_cm-1": 105, "symmetry": "Ag", "relative_intensity": null, "raman_active": true, "kinetic_energy": "Ge 77%, O 22%"}, {"frequency_cm-1": 123, "symmetry": "Au (∥ b)", "relative_intensity": 6, "raman_active": false, "kinetic_energy": "O 35%, Ge 33%, Sn 31%"}, {"frequency_cm-1": 132, "symmetry": "Bg", "relative_intensity": null, "raman_active": true, "kinetic_energy": "Sn 59%, O 24%, Ge 17%"}, {"frequency_cm-1": 141, "symmetry": "Ag", "relative_intensity": null, "raman_active": true, "kinetic_energy": "Sn 62%, Ge 29%"}, {"frequency_cm-1": 159, "symmetry": "Bu (⊥ b)", "relative_intensity": 0, "raman_active": false, "kinetic_energy": "O 42%, Sn 32%, Ge 26%"}, {"frequency_cm-1": 169, "symmetry": "Ag", "relative_intensity": null, "raman_active": true, "kinetic_energy": "Ge 51%, O 43%"}, {"frequency_cm-1": 181, "symmetry": "Bg", "relative_intensity": null, "raman_active": true, "kinetic_energy": "Sn 45%, Ge 37%, O 18%"}, {"frequency_cm-1": 181, "symmetry": "Au (∥ b)", "relative_intensity": 1, "raman_active": false, "kinetic_energy": "O 88%"}, {"frequency_cm-1": 183, "symmetry": "Bu (⊥ b)", "relative_intensity": 12, "raman_active": false, "kinetic_energy": "O 37%, Ge 32%, Sn 32%"}, {"frequency_cm-1": 211, "symmetry": "Bg", "relative_intensity": null, "raman_active": true, "kinetic_energy": "O 82%"}, {"frequency_cm-1": 222, "symmetry": "Bu (⊥ b)", "relative_intensity": 22, "raman_active": false, "kinetic_energy": "O 84%, Ge 16%"}, {"frequency_cm-1": 229, "symmetry": "Bg", "relative_intensity": null, "raman_active": true, "kinetic_energy": "O 54%, Sn 24%, Ge 22%"}, {"frequency_cm-1": 231, "symmetry": "Au (∥ b)", "relative_intensity": 0, "raman_active": false, "kinetic_energy": "O 56%, Ge 37%"}, {"frequency_cm-1": 247, "symmetry": "Bu (⊥ b)", "relative_intensity": 9, "raman_active": false, "kinetic_energy": "O 63%, Ge 34%"}, {"frequency_cm-1": 253, "symmetry": "Au (∥ b)", "relative_intensity": 2, "raman_active": false, "kinetic_energy": "Ge 51%, O 49%"}, {"frequency_cm-1": 260, "symmetry": "Bg", "relative_intensity": null, "raman_active": true, "kinetic_energy": "O 84%, Ge 16%"}, {"frequency_cm-1": 267, "symmetry": "Ag", "relative_intensity": null, "raman_active": true, "kinetic_energy": "O 91%"}, {"frequency_cm-1": 285, "symmetry": "Bg", "relative_intensity": null, "raman_active": true, "kinetic_energy": "O 57%, Ge 22%, Sn 21%"}, {"frequency_cm-1": 292, "symmetry": "Ag", "relative_intensity": null, "raman_active": true, "kinetic_energy": "Ge 48%, O 36%, Sn 16%"}, {"frequency_cm-1": 312, "symmetry": "Au (∥ b)", "relative_intensity": 15, "raman_active": false, "kinetic_energy": "O 64%, Ge 33%"}, {"frequency_cm-1": 332, "symmetry": "Bu (⊥ b)", "relative_intensity": 15, "raman_active": false, "kinetic_energy": "O 73%, Sn 16%"}, {"frequency_cm-1": 337, "symmetry": "Ag", "relative_intensity": null, "raman_active": true, "kinetic_energy": "O 90%"}, {"frequency_cm-1": 362, "symmetry": "Bg", "relative_intensity": null, "raman_active": true, "kinetic_energy": "O 61%, Ge 22%, Sn 17%"}, {"frequency_cm-1": 368, "symmetry": "Au (∥ b)", "relative_intensity": 26, "raman_active": false, "kinetic_energy": "O 76%, Sn 15%"}, {"frequency_cm-1": 412, "symmetry": "Ag", "relative_intensity": null, "raman_active": true, "kinetic_energy": "O 70%, Ge 19%"}, {"frequency_cm-1": 413, "symmetry": "Au (∥ b)", "relative_intensity": 2, "raman_active": false, "kinetic_energy": "O 85%"}, {"frequency_cm-1": 430, "symmetry": "Bu (⊥ b)", "relative_intensity": 35, "raman_active": false, "kinetic_energy": "O 57%, Sn 25%, Ge 18%"}, {"frequency_cm-1": 455, "symmetry": "Bg", "relative_intensity": null, "raman_active": true, "kinetic_energy": "O 66%, Ge 19%"}, {"frequency_cm-1": 473, "symmetry": "Ag", "relative_intensity": null, "raman_active": true, "kinetic_energy": "O 96%"}, {"frequency_cm-1": 478, "symmetry": "Bu (⊥ b)", "relative_intensity": 48, "raman_active": false, "kinetic_energy": "O 64%, Ge 34%"}, {"frequency_cm-1": 491, "symmetry": "Bu (⊥ b)", "relative_intensity": 20, "raman_active": false, "kinetic_energy": "O 88%"}, {"frequency_cm-1": 522, "symmetry": "Bg", "relative_intensity": null, "raman_active": true, "kinetic_energy": "O 98%"}, {"frequency_cm-1": 524, "symmetry": "Au (∥ b)", "relative_intensity": 0, "raman_active": false, "kinetic_energy": "Ge 52%, O 48%"}, {"frequency_cm-1": 534, "symmetry": "Bg", "relative_intensity": null, "raman_active": true, "kinetic_energy": "Ge 52%, O 48%"}, {"frequency_cm-1": 537, "symmetry": "Ag", "relative_intensity": null, "raman_active": true, "kinetic_energy": "O 75%, Ge 25%"}, {"frequency_cm-1": 544, "symmetry": "Au (∥ b)", "relative_intensity": 32, "raman_active": false, "kinetic_energy": "O 96%"}, {"frequency_cm-1": 659, "symmetry": "Au (∥ b)", "relative_intensity": 0, "raman_active": false, "kinetic_energy": "O 91%", "motion": "stretches Ge–O"}, {"frequency_cm-1": 666, "symmetry": "Bu (⊥ b)", "relative_intensity": 100, "raman_active": false, "kinetic_energy": "O 90%", "motion": "stretches Ge–O"}, {"frequency_cm-1": 743, "symmetry": "Bg", "relative_intensity": null, "raman_active": true, "kinetic_energy": "O 94%", "motion": "stretches Ge–O"}, {"frequency_cm-1": 768, "symmetry": "Ag", "relative_intensity": null, "raman_active": true, "kinetic_energy": "O 91%", "motion": "stretches Ge–O"}, {"frequency_cm-1": 843, "symmetry": "Bg", "relative_intensity": null, "raman_active": true, "kinetic_energy": "O 89%", "motion": "stretches Ge–O"}, {"frequency_cm-1": 868, "symmetry": "Au (∥ b)", "relative_intensity": 90, "raman_active": false, "kinetic_energy": "O 91%", "motion": "stretches Ge–O"}, {"frequency_cm-1": 876, "symmetry": "Bu (⊥ b)", "relative_intensity": 19, "raman_active": false, "kinetic_energy": "O 91%", "motion": "stretches Ge–O"}, {"frequency_cm-1": 888, "symmetry": "Bu (⊥ b)", "relative_intensity": 89, "raman_active": false, "kinetic_energy": "O 89%", "motion": "stretches Ge–O"}, {"frequency_cm-1": 893, "symmetry": "Ag", "relative_intensity": null, "raman_active": true, "kinetic_energy": "O 92%", "motion": "stretches Ge–O"}, {"frequency_cm-1": 896, "symmetry": "Ag", "relative_intensity": null, "raman_active": true, "kinetic_energy": "O 89%", "motion": "stretches Ge–O"}, {"frequency_cm-1": 980, "symmetry": "Au (∥ b)", "relative_intensity": 13, "raman_active": false, "kinetic_energy": "O 96%", "motion": "stretches Ge–O"}, {"frequency_cm-1": 983, "symmetry": "Bg", "relative_intensity": null, "raman_active": true, "kinetic_energy": "O 96%", "motion": "stretches Ge–O"}]}, "structure": {"cell": {"a": 9.994, "b": 9.06, "c": 5.605, "beta": 109.53}, "sites": [["Sn", "4e", 0, 0.1014, 0.25], ["Ge", "8f", 0.1979, 0.4127, 0.2429], ["O", "8f", 0.1125, 0.07, 0.6367], ["O", "8f", 0.1306, 0.4908, 0.4617], ["O", "8f", 0.1507, 0.2291, 0.2036]], "relaxed_in": "r²SCAN", "starting_structure": "a calculated one from the Materials Project"}, "ground_state": {"method": "r²SCAN", "program": "dft", "energy_above_hull_meV_per_atom": 78, "magnetic_order": "none"}, "notes_on_the_results": {"notes": ["The second strongest line, at 868 cm⁻¹, is 90% as strong as the strongest, so a small error could make them change places.", "The Born charges, as means over directions and each element's atoms, are 4.18 for Sn, 3.54 for Ge and −1.88 for O. A line's dipole needn't follow from the mean Born charges, since their principal values run from −3.00 to −1.07 for O."]}, "run_times": {"this_property": ["r²SCAN DFPT Γ-point phonons, permittivity and Born charges with their ground state (18 atoms, 36 k-points, further k-points of its own for the field's response): 4 s on one H100 GPU."]}}